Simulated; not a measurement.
{"formula": "Ba2Mn3Bi2O2", "space_group": "I4/mmm", "property": "magnetic moments under pressure", "method": {"name": "r²SCAN, from cells of slightly less and more volume with the shape and atoms relaxed, at 0 K", "program": "dft", "known_error": "In our tests of r²SCAN on three strongly magnetic metals, the net moment's fall with pressure was within 12% of the measured one in two of them, but three times too small in YFe₂, and in 29 crystals whose d ln m/d ln V was 1 or more, another meta-GGA found no magnetic order in half, and typically differed by a factor of two in the rest."}, "notes": ["r²SCAN can give V, Cr or Mn moments that are too large, or that the real metal lacks, and may then make it far too soft. In one test, on ten metals in which a third or more of the atoms were of those elements and had at least 1 μB, three bulk moduli were 24 to 43% below the measured ones, and the rest within 18%.", "The values leave out spin–orbit coupling.", "The remaining notes are on the crystal's structure and ground state.", "r²SCAN can give a metal moments that are too large, or that the real one lacks, and can choose the wrong order.", "r²SCAN's large moments on Mn made several metals' volumes over 5% too large in our tests."], "caution": "The crystal's structure or ground state is in some doubt; see the notes after the results.", "structure": {"cell": {"a": 4.379, "c": 21.411}, "sites": [["Ba", "4e", 0, 0, 0.42], ["Mn", "2a", 0, 0, 0], ["Mn", "4d", 0, 0.5, 0.25], ["Bi", "4e", 0, 0, 0.1678], ["O", "4c", 0, 0.5, 0]], "relaxed_in": "r²SCAN", "starting_structure": "a guess, made by putting other elements into a known structure and scaling its cell"}, "values": {"log_moment_slope_with_log_volume": 0.23, "hydrostatic_bulk_modulus_GPa": 50.7}, "ground_state": {"method": "r²SCAN", "program": "dft", "energy_above_hull_meV_per_atom": 34, "magnetic_order": "antiferromagnetic"}, "notes_on_the_results": {"notes": ["With 2% less and more volume (steps of 0.02 in ln V), and the shape and atoms relaxed, in the same magnetic order, the pressure changes by +1.04 and −0.99 GPa, which is a bulk modulus of 50.7 GPa. Each 1% of volume changes a by 0.24% and c by 0.52%.", "The integral of the spin density's size, which is 1.57 μB per atom, changes by −0.51% when squeezed and by +0.43% when stretched, so d ln m/d ln V is 0.23.", "The remaining notes are on the crystal's structure and ground state.", "The ground state's bands, in r²SCAN, touch or overlap only slightly, and that functional can close a real gap."]}, "run_times": {"this_property": ["r²SCAN relaxation in a fixed cell, 6 runs (18 atoms, 252 k-points, spin-polarised): from 34 s (1 step) to 95 s (3 steps) on 16 vCPUs (Intel Xeon), summing to 6.8 min."]}}